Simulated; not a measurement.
{"formula": "Ba3Au8", "space_group": "Immm", "property": "plasma frequency and Fermi velocity", "method": {"name": "r²SCAN", "program": "The DFT code and BoltzTraP2 26.3.1", "known_error": "In our tests on 28 metals, its plasma frequencies missed the measured ones by 13% in the median and were mostly too high, most of all in the magnets Fe and FeSn, at 1.7 and 2.6 times the measured."}, "notes": ["BoltzTraP2 interpolated the bands from 850 irreducible k-points. The sums over the Fermi surface are at 300 K, without spin–orbit coupling. The plasma frequency is Drude's, unscreened. All electrons are taken to have one mean free path λ, which isn't calculated. Correlations that make electrons heavier are left out."], "structure": {"cell": {"a": 4.359, "b": 4.727, "c": 28.581}, "sites": [["Ba", "2a", 0, 0, 0], ["Ba", "4j", 0.5, 0, 0.3495], ["Au", "4i", 0, 0, 0.2544], ["Au", "4i", 0, 0, 0.4515], ["Au", "4j", 0.5, 0, 0.098], ["Au", "4j", 0.5, 0, 0.1929]], "relaxed_in": "r²SCAN", "starting_structure": "a calculated one from the Alexandria database"}, "values": {"plasma_frequency_eV": 3.31, "rms_fermi_velocity_1e5_m_per_s": 6.39, "resistivity_times_mean_free_path_1e-16_ohm_m2": 30.9, "lowest_plasma_frequency_eV": 2.43, "highest_plasma_frequency_eV": 4.07, "resistivity_times_mean_free_path_along_best_axis_1e-16_ohm_m2": 21.5, "resistivity_times_mean_free_path_along_worst_axis_1e-16_ohm_m2": 54.4}, "ground_state": {"method": "r²SCAN", "program": "dft", "energy_above_hull_meV_per_atom": 24, "magnetic_order": "none"}, "notes_on_the_results": {"notes": ["The plasma frequency is 4.07 eV along b, 3.24 along c and 2.43 along a, with a root mean square of 3.31. On their own k-mesh, these sums have 0.27 states per eV and atom at the Fermi level.", "The resistivity times λ is 21.5 × 10⁻¹⁶ Ω m² along b, 31.1 along c and 54.4 along a, with a harmonic mean of 30.9."]}, "run_times": {"this_property": ["r²SCAN single point with band energies, 7 runs (11 atoms, 144 k-points): from 12 s (bands at 57 k-points) to 51 s (bands at 850 k-points) on 16 vCPUs (AMD EPYC), summing to 3.7 min.", "BoltzTraP2, band interpolation and Boltzmann transport, 4 runs (11 atoms, 5 bands): from 5 s (57 irreducible k-points) to 8 s (850 irreducible k-points) on 4 vCPUs (Intel Xeon), summing to 23 s.", "Together these used 60 vCPU-minutes."]}}